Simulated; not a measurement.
{"formula": "ZrTeS2", "space_group": "P2_1/m", "property": "infrared spectrum", "method": {"name": "r²SCAN+rVV10, from the harmonic vibrations at Γ and the Born charges, with the response to a field in r²SCAN", "program": "dft", "known_error": "In our tests of r²SCAN on 200 measured infrared and Raman lines of 41 crystals, half of the frequencies were within 1.6% and nine in ten within 7%, soft ones worst, but no intensity was compared with a measurement."}, "notes": ["By symmetry, the optical modes are 8Ag + 4Bg, seen in Raman spectra alone; and 3Au + 6Bu, seen in infrared spectra alone.", "Only a few kinds of bond are examined in naming a mode's motion, so it may also stretch others.", "The lines are at their harmonic, transverse frequencies. Stability away from Γ wasn't calculated. Intensities are areas, averaged over directions and for a mole of the formula as it's written. A relative one has the largest as 100, and is null where symmetry forbids the line. Brackets give the direction of the field that is absorbed. Only the main shares of the kinetic energy are given.", "The values leave out spin–orbit coupling."], "caution": "Some of these results are doubtful; see the notes after them.", "structure": {"cell": {"a": 5.141, "b": 3.771, "c": 9.831, "beta": 101.83}, "sites": [["Zr", "2e", 0.1925, 0.25, 0.356], ["Te", "2e", 0.6502, 0.25, 0.8487], ["S", "2e", 0.0954, 0.25, 0.7888], ["S", "2e", 0.7281, 0.25, 0.4548]], "relaxed_in": "r²SCAN+rVV10", "starting_structure": "a calculated one from the Open Quantum Materials Database"}, "values": {"infrared_active_lines": 9, "strongest_line_cm-1": null}, "ground_state": {"method": "r²SCAN+rVV10", "program": "dft", "energy_above_hull_meV_per_atom": 68, "magnetic_order": "none"}, "notes_on_the_results": {"notes": ["In r²SCAN+rVV10 the gap is only 0.15 eV, under the 0.3 eV that we ask of an infrared spectrum. So the spectrum's numbers are only as calculated, and none but the number of lines counts as a value.", "The Born charges, as means over directions and each element's atoms, are 3.49 for Zr, 1.38 for Te and −2.44 for S. A line's dipole needn't follow from the mean Born charges, since their principal values run from 2.23 to 5.69 for Zr, from −1.75 to 5.97 for Te and from −5.92 to −0.91 for S.", "The remaining notes are on the crystal's structure and ground state.", "In r²SCAN+rVV10, a gap as narrow as this crystal's is often half the real one, or less."]}, "run_times": {"this_property": ["r²SCAN+rVV10 finite-difference Γ-point phonons with their ground state (8 atoms, 216 k-points): 2.1 min on 16 vCPUs (Intel Xeon).", "r²SCAN DFPT permittivity and Born charges with their ground state (8 atoms, 216 k-points, further k-points of its own for the field's response): 3.1 min on 16 vCPUs (Intel Xeon).", "Together these used 83 vCPU-minutes."]}}